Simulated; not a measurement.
{"conductor": "MoSi2 (C11b)", "space_group": "I4/mmm (139)", "shape": "a free-standing (110) film", "atoms_in_the_bare_cut's_repeat": "Mo5Si10", "cover_on_the_upper_face": "F", "nominal_thickness_nm_at_r²SCAN's_lattice": 1.13, "series": ["The (110) films of MoSi2 (C11b), with F on the upper face", "Covers on the 1.13 nm (110) film of MoSi2 (C11b)"], "about": "The ballistic conductance counts the channels that are open along the current, with the atoms at rest. It's the most that this perfect periodic structure could pass, with ideal contacts, and isn't a resistivity: a real line conducts far less once it's longer than a mean free path, and roughness can scatter its surface's states most.", "method": "Plane-wave PAW DFT in VASP, in r²SCAN, PBEsol and RPBE, at 450 eV, with the datasets F, Si and Mo_pv, about 13 Å of vacuum and no dipole correction. The structure is r²SCAN's, and in PBEsol and RPBE it's scaled evenly to that method's own bulk volume, without being relaxed again. The self-consistent run, which gives the work function, has a Gaussian smearing of 0.06 eV, and k-points that span 60 Å or more. In its fixed potential we took the bands and their slopes at 595 k-points in r²SCAN, on a mesh that is 2 times as fine near the Fermi level. Our own script then continued each level linearly across its cell of that mesh, found the chemical potential at 300 K, and averaged the number of open channels over the electrons' energies. The bulk's values are calculated likewise, along the same direction. The nominal thickness is that of a layer that holds the conductor's atoms at the bulk's mean volume for an atom. The adsorption energy is over the bare film and half of a molecule of F2, at 0 K and with no zero-point energy, so a negative one binds. 1 fΩ m² is 10⁻¹⁵ Ω m², and one quantum is 77.5 µS.", "structure_found_by": "It's a flat cut through the crystal. It keeps r²SCAN's bulk lattice along its plane, in the shortest repeat. PBEsol relaxed all its atoms, both as cut and from a shaken start with no symmetry. The shaken one ended no lower, to within 6 meV, so r²SCAN then relaxed the other. Longer repeats and other packings weren't searched, so it needn't be the lowest form, and a real film might reconstruct or break up. One F atom in each repeat was then set on the upper face at 6 places in turn, and the whole film was shaken and relaxed in PBEsol. Those ended up to 0.20 eV apart, and r²SCAN relaxed the lowest, in any symmetry that it nearly had and that cost it no energy. It did the same for the next that was over 0.02 eV higher, and this is the lower of the two. Other coverages, other orders and starts beneath the face weren't tried. The cover has one atom in each repeat of the bare film, or 5.6 per nm². It's perfectly ordered, so it changes the bands but scatters nothing. Its atoms lie 4.5 Å apart, in rows that are 3.9 Å apart and run at 0° to [1-1-1] and 60° to [1-10]. r²SCAN's relaxation has 0.1 eV of smearing, and k-points that span 40 Å or more. With those it also tried a start with parallel moments and one with mixed signs. No moment of 0.1 μB stayed that lowers the cell by 3 meV, so the final runs start with no spin.", "tests": "Our sums gave free electrons' exact conductance within 1% in one, two and three dimensions, but they can miscount at a node or a small gap, usually upwards, unless the mesh there is very fine. Several metals' bulk conductances are within about 1% of those that a second code, our DFT code, gave by another method, and CoSi's and CuAl2's within 3%. A finer mesh moved most tested bulks' by at most about 1%. In seven films, of Cu, Ru, Mo, NiAl, MoP, CoSi and NbAs, a cutoff of 600 eV, 5 Å more vacuum, denser k-points or a finer mesh for the bands moved r²SCAN's conductance by at most 1.1%, its excess energy by 0.4% and its work function by 0.03 eV (0.7%). ", "lab_check": "The conductance hasn't been checked against measurements. The work functions missed our check, on 24 clean faces of ten elements, in films of 1.5 nm or more, against Derry, Kern and Worth's recommended values (as arXiv:1902.07811 quotes them). On average r²SCAN's were 0.28 eV (5.9%) off, PBEsol's 0.20 eV (4.2%) and RPBE's 0.41 eV (8.7%), mostly too low, where our mark was 5%. Their changes between faces were 38 to 43% off, against a mark of 35%, though about 89% had the right sign.", "results": {"r²SCAN": {"ballistic_conductance_along": {"[1-1-1]": {"in_quanta_of_2e2_over_h_per_nm_of_width": 3.85, "per_area_of_the_cross_section_per_fOhm_m2": 0.263, "the_bulk's_per_fOhm_m2": 0.135, "over_the_bulk's": 1.95, "over_the_bare_film's": 0.838, "quanta_with_the_chemical_potential_shifted_by_eV": {"-0.2": 7.11, "-0.1": 5.03, "+0.1": 3.7, "+0.2": 4.57}, "conductivity_over_the_bulk's_if_all_states_had_one_lifetime": 1.24}, "[1-10]": {"in_quanta_of_2e2_over_h_per_nm_of_width": 3.51, "per_area_of_the_cross_section_per_fOhm_m2": 0.24, "the_bulk's_per_fOhm_m2": 0.113, "over_the_bulk's": 2.13, "over_the_bare_film's": 0.628, "quanta_with_the_chemical_potential_shifted_by_eV": {"-0.2": 6.58, "-0.1": 4.54, "+0.1": 3.53, "+0.2": 4.56}, "conductivity_over_the_bulk's_if_all_states_had_one_lifetime": 1.5}}, "density_of_states_at_the_chemical_potential_per_eV_and_atom_of_the_conductor": 0.242, "the_bulk's_density_of_states": 0.0679, "mean_of_the_two_faces'_work_functions_eV": 4.82, "adsorption_energy_eV_per_atom": -3.75}, "PBEsol": {"lengths_scaled_by": 0.9975, "ballistic_conductance_along": {"[1-1-1]": {"in_quanta_of_2e2_over_h_per_nm_of_width": 4.32, "per_area_of_the_cross_section_per_fOhm_m2": 0.296, "the_bulk's_per_fOhm_m2": 0.156, "over_the_bulk's": 1.9, "over_the_bare_film's": 0.866, "quanta_with_the_chemical_potential_shifted_by_eV": {"-0.2": 7.44, "-0.1": 5.3, "+0.1": 4.3, "+0.2": 5.2}, "conductivity_over_the_bulk's_if_all_states_had_one_lifetime": 1.13}, "[1-10]": {"in_quanta_of_2e2_over_h_per_nm_of_width": 3.99, "per_area_of_the_cross_section_per_fOhm_m2": 0.274, "the_bulk's_per_fOhm_m2": 0.122, "over_the_bulk's": 2.25, "over_the_bare_film's": 0.672, "quanta_with_the_chemical_potential_shifted_by_eV": {"-0.2": 6.89, "-0.1": 4.75, "+0.1": 4.31, "+0.2": 5.18}, "conductivity_over_the_bulk's_if_all_states_had_one_lifetime": 1.43}}, "density_of_states_at_the_chemical_potential_per_eV_and_atom_of_the_conductor": 0.332, "the_bulk's_density_of_states": 0.0801, "mean_of_the_two_faces'_work_functions_eV": 4.87, "adsorption_energy_eV_per_atom": -3.6}, "RPBE": {"lengths_scaled_by": 1.0085, "ballistic_conductance_along": {"[1-1-1]": {"in_quanta_of_2e2_over_h_per_nm_of_width": 4.14, "per_area_of_the_cross_section_per_fOhm_m2": 0.281, "the_bulk's_per_fOhm_m2": 0.145, "over_the_bulk's": 1.93, "over_the_bare_film's": 0.862, "quanta_with_the_chemical_potential_shifted_by_eV": {"-0.2": 7.44, "-0.1": 5.34, "+0.1": 4.01, "+0.2": 4.89}, "conductivity_over_the_bulk's_if_all_states_had_one_lifetime": 1.15}, "[1-10]": {"in_quanta_of_2e2_over_h_per_nm_of_width": 3.75, "per_area_of_the_cross_section_per_fOhm_m2": 0.254, "the_bulk's_per_fOhm_m2": 0.116, "over_the_bulk's": 2.2, "over_the_bare_film's": 0.662, "quanta_with_the_chemical_potential_shifted_by_eV": {"-0.2": 6.95, "-0.1": 4.82, "+0.1": 3.93, "+0.2": 4.81}, "conductivity_over_the_bulk's_if_all_states_had_one_lifetime": 1.42}}, "density_of_states_at_the_chemical_potential_per_eV_and_atom_of_the_conductor": 0.316, "the_bulk's_density_of_states": 0.0802, "mean_of_the_two_faces'_work_functions_eV": 4.71, "adsorption_energy_eV_per_atom": -3.43}}, "agreement_on_the_conductance_per_area": {"[1-1-1]": {"range_across_methods_as_percent_of_their_mean": 12, "it_is": "above the bulk's in every method"}, "[1-10]": {"range_across_methods_as_percent_of_their_mean": 13, "it_is": "above the bulk's in every method"}}, "inside_the_film": {"about": "In r²SCAN. The shares of the conductance along [1-1-1] weigh each state by its projections on the atoms' spheres, which favour d orbitals.", "layers": 5, "spacings_of_the_top_layers_in_the_bulk_and_here_A": [[2.265, 2.281], [2.265, 2.266], [2.265, 2.272]], "the_cover": {"atoms_per_nm2": 5.6, "height_over_the_conductor's_highest_atom_A": 1.66, "bonds_within_1.25_times_its_shortest_A": {"Si": [1.66]}, "percent_of_the_conductance": 1.7}, "percent_of_the_conductance_by_layer_from_the_top": [["MoSi2", 40.0], ["MoSi2", 7.5], ["MoSi2", 6.1], ["MoSi2", 5.0], ["MoSi2", 39.7]]}, "structure_in_r²SCAN": {"repeat_A": [[4.5187, 0.0, 0.0], [2.2478, 3.9199, 0.0]], "currents'_directions": {"[1-1-1]": [1.0, 0.0, 0.0], "[1-10]": [0.501, -0.865, 0.0]}, "atoms_A": [["Si", 4.53, 2.542, 7.47], ["Si", 2.332, 1.269, 7.466], ["Mo", 0.048, -0.054, 7.52], ["Si", 1.161, 0.59, 9.698], ["Si", 5.702, 3.221, 9.694], ["Mo", 3.431, 1.905, 9.715], ["Si", 4.556, 2.557, 11.97], ["Si", 2.308, 1.255, 12.001], ["Mo", 0.045, -0.056, 11.952], ["Si", 1.152, 0.585, 14.252], ["Si", 5.69, 3.214, 14.275], ["Mo", 3.421, 1.9, 14.193], ["Si", 4.564, 2.562, 16.748], ["Si", 2.321, 1.262, 16.406], ["Mo", 0.062, -0.046, 16.409], ["F", 0.102, 2.595, 18.407]]}, "run_times": ["r²SCAN relaxation of a bulk crystal, in VASP, 2 runs (3 atoms): 66 to 120 s each on 16 vCPUs (AMD EPYC).", "r²SCAN bands of a bulk crystal, in VASP (3 atoms): 1,870 s on 32 vCPUs (AMD EPYC).", "PBEsol relaxation of a bulk crystal, in VASP, 2 runs (3 atoms): 22 to 82 s each on 16 vCPUs (AMD EPYC).", "PBEsol bands of a bulk crystal, in VASP (3 atoms): 636 s on 32 vCPUs (AMD EPYC).", "RPBE relaxation of a bulk crystal, in VASP, 2 runs (3 atoms): 21 to 88 s each on 16 vCPUs (AMD EPYC).", "RPBE bands of a bulk crystal, in VASP (3 atoms): 575 s on 32 vCPUs (AMD EPYC).", "PBEsol relaxation of a film, in VASP, 10 runs (15 to 16 atoms): 201 to 2,163 s each on 16 vCPUs (AMD EPYC, Intel Xeon).", "r²SCAN relaxation of a film, in VASP, 3 runs (15 to 16 atoms): 746 to 1,354 s each on 16 vCPUs (AMD EPYC).", "r²SCAN single point of a film, in VASP, 7 runs (15 to 16 atoms): 470 to 1,839 s each on 16 vCPUs (AMD EPYC).", "r²SCAN bands of a film, in VASP, 2 runs (15 to 16 atoms): 5,219 to 5,266 s each on 16 vCPUs (AMD EPYC).", "r²SCAN single point of a bulk crystal, in VASP (3 atoms): 159 s on 16 vCPUs (Intel Xeon).", "PBEsol bands of a film, in VASP, 2 runs (15 to 16 atoms): 2,214 to 2,489 s each on 16 vCPUs (AMD EPYC, Intel Xeon).", "PBEsol single point of a bulk crystal, in VASP (3 atoms): 127 s on 16 vCPUs (AMD EPYC).", "RPBE bands of a film, in VASP, 2 runs (15 to 16 atoms): 3,427 to 4,090 s each on 16 vCPUs (AMD EPYC).", "RPBE single point of a bulk crystal, in VASP (3 atoms): 90 s on 16 vCPUs (Intel Xeon).", "PBEsol relaxation of a film, in VASP, which ended unfinished, 3 runs (16 atoms): 2,147 to 2,979 s each on 16 vCPUs (AMD EPYC, Intel Xeon).", "r²SCAN relaxation of a molecule, in VASP, 2 runs (2 atoms): 22 to 31 s each on 16 vCPUs (AMD EPYC).", "r²SCAN single point of a molecule, in VASP (2 atoms): 42 s on 16 vCPUs (AMD EPYC).", "PBEsol single point of a film, in VASP (15 atoms): 172 s on 16 vCPUs (AMD EPYC).", "PBEsol relaxation of a molecule, in VASP, 2 runs (2 atoms): 6 to 47 s each on 16 vCPUs (AMD EPYC).", "PBEsol single point of a molecule, in VASP (2 atoms): 12 s on 16 vCPUs (AMD EPYC).", "RPBE single point of a film, in VASP (15 atoms): 250 s on 16 vCPUs (AMD EPYC).", "RPBE relaxation of a molecule, in VASP, 2 runs (2 atoms): 8 to 17 s each on 16 vCPUs (AMD EPYC).", "RPBE single point of a molecule, in VASP (2 atoms): 12 s on 16 vCPUs (AMD EPYC)."]}